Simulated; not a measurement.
{"formula": "Cs5CuO2Se", "space_group": "P4/mmm", "property": "band gap", "method": {"name": "HSE06, without phonons or spin–orbit coupling, but for the values that name the coupling", "program": "dft", "known_error": "In our tests on 80 compounds of Cu or Ag, HSE06 missed the measured gap by 0.35 eV on average, and was usually too narrow."}, "notes": ["The remaining notes are on the crystal's structure and ground state.", "r²SCAN binds monovalent Cu in oxides too weakly against divalent Cu and the metal, by about 0.1 eV for each Cu atom in our test against measurement. So it makes Cu₂O unstable against CuO and Cu, though the real one is stable."], "structure": {"cell": {"a": 5.816, "c": 9.361}, "sites": [["Cs", "1a", 0, 0, 0], ["Cs", "4i", 0, 0.5, 0.2635], ["Cu", "1b", 0, 0, 0.5], ["O", "2g", 0, 0, 0.3098], ["Se", "1c", 0.5, 0.5, 0]], "relaxed_in": "r²SCAN+rVV10", "starting_structure": "a calculated one, made by putting other elements into a structure from the Materials Project or the Crystallography Open Database and relaxing it with the learned potential PET-OMat"}, "values": {"band_gap_eV": 2.08, "gap_type": "indirect, but nearly direct", "valence_top_at": "Z", "conduction_bottom_at": "Γ", "least_direct_gap_eV": 2.09, "least_direct_gap_at": "Γ", "band_gap_with_spin_orbit_eV": 2.06}, "ground_state": {"method": "r²SCAN+rVV10", "program": "dft", "energy_above_hull_meV_per_atom": 9, "band_gap_eV": 0.9, "magnetic_order": "none"}, "notes_on_the_results": {"notes": ["The gap with spin–orbit coupling is HSE06's, less the 0.02 eV that the coupling takes from the gap in r²SCAN on this structure."]}, "run_times": {"this_property": ["HSE06 single point with band energies (9 atoms, 75 k-points, bands at 5 k-points): 10 s on 16 vCPUs (AMD EPYC).", "r²SCAN single point, 2 runs (9 atoms): 11 s (36 k-points) and 14 s (128 k-points) on 4 vCPUs (Intel Xeon).", "r²SCAN single point with band energies, 2 runs (9 atoms, 36 k-points): 11 s (bands at 12 k-points) and 25 s (bands at 42 k-points) on 4 vCPUs (Intel Xeon).", "r²SCAN+SOC single point with band energies (9 atoms, 36 k-points, with a search for the band edges over many further k-points): 5 s on 16 vCPUs (AMD EPYC).", "Together these used 8.1 vCPU-minutes.", "Of these, the runs added for a study of the band edges with spin–orbit coupling (methods run: r²SCAN, r²SCAN+SOC) used 5.4 vCPU-minutes.", "A calculation may also rest on runs that weren't added for it."]}}